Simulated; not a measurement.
{"formula": "LiAmSe2", "space_group": "R-3m", "property": "optical response and colour of a metal", "method": {"name": "r²SCAN", "program": "dft", "known_error": "In our tests on 21 metals, its reflectance near 633 nm missed the measured one by 4 percentage points in the median, but by 19 to 28 in copper, TiN and AuAl₂, and in an earlier test by 38 in VN."}, "notes": ["The spectrum is that of independent particles, without local fields or spin–orbit coupling. The free electrons' damping isn't calculated, but taken as 0.1 eV. The transitions between bands are smeared by 0.1 eV, and their lifetimes, which would smooth peaks and dips, are left out.", "A reflectance is a flat surface's at normal incidence, and the colour is that of its mirror reflection in daylight. They and ε are means over polarisations. The film is free-standing and has that mean ε, and the sunlight is AM1.5G. The sphere is far smaller than the wavelength, and a value for a range is a mean over photon energy. The dip is the lowest clear local minimum from 390 to 750 nm, and its place is only rough.", "These are the figures of the magnetic order that is given, and can change much with that order. The plasma energy and colour can be far off if the moments are false. Correlation, which makes the electrons of a narrow f band heavier, is left out, so the real plasma energies are probably lower. r²SCAN misplaces the f levels of Am, so the transitions from or to them are unreliable.", "The lowest plasmon is taken as the first energy at which ε₁ rises through zero with an ε₂ under 2, or under 5 if that zero is sharp. The strongest peak of energy loss can lie far higher.", "The remaining notes are on the crystal's structure and ground state.", "Nearly all the compounds of Am from which the hull is built are copies of like elements' compounds, so a missing competing phase is likelier than usual.", "A partly filled 5f shell has several states in r²SCAN, and a calculation can end in one that is up to 0.1 eV per atom above the lowest, with another gap and another ranking of the magnetic orders. In our tests against measurement, r²SCAN bound trivalent americium too weakly, by about 0.8 eV for each Am atom, and tetravalent by 0.4. So it can make americium divalent where it really isn't.", "The ground state's moments on americium are the spins alone, without the orbital moments that spin–orbit coupling brings. In trivalent americium, the usual kind, the orbital moment cancels the spin, so americium may really have no moment.", "r²SCAN puts the filled 5f levels of americium too high and the empty ones too low, which can close a gap, and then makes its magnetic order unreliable.", "r²SCAN can give a metal moments that are too large, or that the real one lacks, and can choose the wrong order."], "values": {"unscreened_plasma_energy_of_free_electrons_eV": 2.15, "least_unscreened_plasma_energy_over_polarisations_eV": 1.49, "polarisation_of_plasmon_and_onset": "across c", "lowest_plasmon_eV": 1.17, "interband_onset_eV": null, "width_of_clear_window_above_plasmon_eV": 0.0, "reflectance_percent": {"450 nm": 19, "550 nm": 24, "633 nm": 22, "650 nm": 22}, "permittivity_at_633_nm": {"ε1": 6.1, "ε2": 3.4}, "dip_in_reflectance": {"wavelength_nm": 420, "reflectance_percent": 15}, "interband_ε2": {"0.5 eV": 9.9, "0.75 eV": 6.4, "1 eV": 1.8, "1.25 eV": 0.72, "1.5 eV": 0.31, "2 eV": 3.4, "3 eV": 1.9, "5 eV": 6.4}, "colour_CIELAB": {"L*": 55, "a*": -4, "b*": 8, "C*": 8}, "sunlight_absorbed_by_an_opaque_piece_percent": 76, "daylight_through_a_10_nm_film_percent": 65, "width_of_hyperbolic_range_eV": 0.0, "absorption_of_a_small_sphere_in_water_um2_per_um3": {"400 to 700 nm": 10, "700 to 1350 nm": 7.3}, "mean_interband_ε2_from_800_to_2500_nm": 3.5}, "structure": {"cell": {"a": 4.18, "c": 19.181}, "sites": [["Li", "3a", 0, 0, 0], ["Am", "3b", 0, 0, 0.5], ["Se", "6c", 0, 0, 0.2515]], "relaxed_in": "r²SCAN", "starting_structure": "a guess, made by putting other elements into another crystal's structure, with its cell estimated from like compounds, by learned potentials and a fit to DFT's volumes"}, "ground_state": {"method": "r²SCAN", "program": "dft", "energy_above_hull_meV_per_atom": 14, "magnetic_order": "ferromagnetic"}, "notes_on_the_results": {"notes": ["The free electrons' plasma energy is 2.15 eV (2.4 across c and 1.5 along c). The plasmon is given for light polarised across c, where the crystal conducts best. With the transitions between bands, the lowest plasmon lies at 1.17 eV, where that polarisation's ε₁ rises through zero and ε₂, with the free electrons' part, is 1.9. By axis, the lowest plasmons are: 1.17 eV across c and 0.90 eV (a zero at 0.46 eV is too damped) along c.", "Up to 8 eV, the mean ε₂ of the transitions between bands has local peaks of 4.1 at 2.3 eV, 6.5 at 5.1 eV and 9.4 at 7.3 eV. For light polarised across c, the ε₂ of the transitions between bands is already over 1 at 0.3 eV, the lowest energy that is looked at, so no onset is given. But it falls under 1 higher up. Counting only energies below 5 eV, it stays there longest from 1.24 eV, and that stretch ends at 1.60 eV. It is over 1 at the plasmon, so no clear window, in which it would stay under 1, opens there.", "At 633 nm, depending on the polarisation, it reflects 24% across c and 20% along c, a contrast of 4 points.", "Between 0.5 and 5 eV, a small sphere of it in water absorbs with its most prominent peak at 0.96 eV, where its cross-section for each volume is 21 μm² per μm³ and ε is −2.9 + 3.3i for the polarisation that absorbs most. By 5 eV that cross-section has risen further, to 30. The sphere's plasmon needs ε₁ near −3.5 and a small ε₂.", "From 0.91 eV to 1.16 eV, ε₁ is negative for one polarisation and positive for another, and that is the widest of several such stretches. But to count as hyperbolic it has to be larger in size than ε₂ in both, and no such range is 0.05 eV wide. Within that stretch it comes nearest at 0.95 eV, where ε is −3.1 + 3.4i across c and 1.1 + 0.87i along c."]}, "run_times": {"this_property": ["r²SCAN single point with independent-particle optics (4 atoms, 2,704 k-points, 40 empty bands, k·p interpolation between the k-points, spin-polarised): 12 min on 16 vCPUs (Intel Xeon)."]}}